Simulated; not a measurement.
{"formula": "YRuAl", "space_group": "Pnma", "property": "Mössbauer parameters", "of": {"nucleus": "99Ru"}, "method": {"name": "r²SCAN", "program": "our DFT code", "known_error": "In our tests its isomer shifts missed 11 measured ones by 0.06 mm/s on average, of a range of 1.9."}, "notes": ["The parameters are for atoms at rest. Velocities are for the γ ray of 89.4 keV. The coupling is eQVzz, for the excited level's tabulated quadrupole moment Q of +231 mb (Stone, IAEA, INDC(NDS)-0833, 2021).", "The isomer shift is against Ru metal, from the density at the nucleus by a straight line that is fitted to the measured shifts of 11 sites. Four of those are complex ions, which we calculated in salts of our own choice. We haven't compared this nucleus's calculated couplings with measured ones."], "values": {"sites": {"Ru": {"isomer_shift_mm_per_s": 0.02, "quadrupole_coupling_mm_per_s": -0.42, "Vzz_1e21_V_per_m2": -5.4, "asymmetry": 0.38, "Vzz_axis": "towards a neighbouring Al"}}}, "structure": {"cell": {"a": 6.964, "b": 4.043, "c": 8.065}, "sites": [["Y", "4c", 0.0297, 0.25, 0.1777], ["Ru", "4c", 0.2724, 0.25, 0.8717], ["Al", "4c", 0.1377, 0.25, 0.5555]], "relaxed_in": "r²SCAN", "starting_structure": "a calculated one from the Open Quantum Materials Database"}, "ground_state": {"method": "r²SCAN", "program": "our DFT code", "energy_above_hull_meV_per_atom": 9, "magnetic_order": "none"}, "notes_on_the_results": {"notes": ["By Löwdin's projections, Ru's d orbitals hold 7.70 electrons, and dxy + dx²−y² − (dxz + dyz)/2 − dz² is +0.06, with z along the axis of Vzz. These counts move charge from anions to cations, so they compare only between sites with like neighbours, and to about 0.03 electron. A positive imbalance makes Vzz more positive, but uneven p orbitals, which aren't counted, often outweigh it.", "The remaining notes are on the crystal's structure and ground state.", "An estimate puts this formula's other structure higher. It rests on a stored DFT result in VASP's r²SCAN, shifted by a fit to the scale of our DFT code's r²SCAN. Only the shift depends on a structure that a learned potential relaxed."]}, "run_times": {"this_property": ["Our DFT code, r²SCAN single point with electric field gradients (12 atoms, 840 k-points): 13 s on 16 vCPUs (AMD EPYC).", "Our DFT code, r²SCAN single point with electric field gradients (12 atoms, 360 k-points): 27 s on 4 vCPUs (AMD EPYC).", "Our DFT code, r²SCAN single point (12 atoms, 360 k-points): 36 s on 4 vCPUs (AMD EPYC).", "Together these used 7.7 vCPU-minutes."]}}